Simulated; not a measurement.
{"formula": "Ag2AlSn", "space_group": "P4/mmm", "property": "Bader charges", "method": {"name": "r²SCAN, with Bader's analysis of the density", "program": "our DFT code", "known_error": "In our tests on over 100 crystals, our DFT code's and VASP's mean charges of an element differed by 0.01 e in the median, and by about 0.3 e at most, in perchlorates, where our DFT code's match a calculation with all the electrons."}, "notes": ["A Bader charge is not an oxidation state: in a salt it's usually smaller, and in an alloy it also counts how the atoms share the space.", "Our own script averages the atoms' charges, and gives any maximum of the density on a bond between two like atoms of a non-metal or metalloid to those atoms.", "Electrons between the atoms, as in an electride, count as an atom's unless the density has a maximum there.", "The values leave out spin–orbit coupling.", "The remaining notes are on the crystal's structure and ground state.", "r²SCAN puts grey tin, the reference for Sn, about 0.1 eV per atom too far below white tin, the metal (against the real difference in Mehl et al., arXiv:2010.07168). So a metal's formation energy can be about 0.1 eV too high for each Sn atom, as our fit to measured intermetallics also finds, with a wide scatter. That changes its energy above the hull only where elemental Sn is a competing phase."], "values": {"mean_charges_e": {"Ag": -0.55, "Al": 1.05, "Sn": 0.04}, "mean_basin_volumes_Å3": {"Ag": 20.8, "Al": 11.3, "Sn": 24.0}}, "structure": {"cell": {"a": 3.002, "c": 8.542}, "sites": [["Ag", "2g", 0, 0, 0.208], ["Al", "1c", 0.5, 0.5, 0], ["Sn", "1d", 0.5, 0.5, 0.5]], "relaxed_in": "r²SCAN", "starting_structure": "a calculated one from the Alexandria database"}, "ground_state": {"method": "r²SCAN", "program": "our DFT code", "energy_above_hull_meV_per_atom": 128, "magnetic_order": "none"}, "run_times": {"this_property": ["Our DFT code, r²SCAN single point with Bader charges (4 atoms, 2,704 k-points): 17 s on 4 vCPUs (Intel Xeon)."]}}